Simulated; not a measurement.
{"formula": "IrB", "space_group": "P6_3/mmc", "property": "relaxed structure and formation energy", "method": {"name": "r²SCAN", "program": "our DFT code", "known_error": "On alloys and other crystals with few anions or none in our tests, it missed measured formation enthalpies by 0.05 eV per atom and volumes by 1.5% on average. Its competing phases and elements may have used any of our builds. Put on one zero, their energies agreed within 0.13 meV per atom in nine of ten, but about one magnetic run in fifty ended in another state."}, "notes": ["A learned potential took the relaxation's first steps, and DFT finished it. No distortion of lower symmetry was looked for, except any that an order of spins or orbitals brings, so the crystal may be unstable against one.", "The values with spin–orbit coupling rest on a further run, with no atom moved. All the others leave it out. In our tests on six compounds, our DFT code and VASP differed by 0.01 eV per atom on average in the coupling's effect on the formation energy.", "The hull is built from a list of measured and predicted phases of these elements, in the same method. Most of those were relaxed by a learned potential and then loosely by DFT, which in a few left the potential's cell as it was.", "In our tests the cohesive energies of 22 transition metals missed by 0.4 eV per atom on average, and a compound carries its elements' errors in proportion.", "The states at the Fermi level are averaged over about 0.1 eV.", "The formation energy is relative to fcc Ir and α-rhombohedral B."], "values": {"formation_energy_eV_per_atom": -0.223, "energy_above_hull_meV_per_atom": 36, "cohesive_energy_eV_per_atom": 6.88, "band_gap_eV": 0.0, "states_at_fermi_level_per_eV_per_atom": 0.14, "unenhanced_sommerfeld_coefficient_mJ_per_K2_per_mol_of_atoms": 0.32, "density_g_per_cm3": 16.19, "volume_Å3_per_atom": 10.41, "magnetic_order": "none", "formation_energy_with_spin_orbit_eV_per_atom": -0.197, "band_gap_with_spin_orbit_eV": 0.0, "states_at_fermi_level_with_spin_orbit_per_eV_per_atom": 0.14, "dimensions_of_bonding": 3, "is_polar": false, "nearest_neighbours_Å": {"B–B": 1.98, "Ir–B": 2.24}, "neighbours": {"Ir": "6 B at 2.24 Å and 6 Ir at 2.82 Å", "B": "2 B at 1.98 Å (180° apart) and 6 Ir at 2.24 Å"}, "lowest_mixture_of_other_formulas": [{"formula": "Ir4B5", "space_group": "P2_1/m", "share_of_atoms": 0.562, "formation_energy_eV_per_atom": -0.238, "structure_is_from": "our own calculations"}, {"formula": "Ir4B3", "space_group": "Fmm2", "share_of_atoms": 0.438, "formation_energy_eV_per_atom": -0.26, "structure_is_from": "our own calculations"}], "energy_above_that_mixture_meV_per_atom": 24}, "structure": {"cell": {"a": 3.481, "c": 3.969}, "sites": [["Ir", "2c", "1/3", "2/3", 0.25], ["B", "2a", 0, 0, 0]], "relaxed_in": "r²SCAN", "before_relaxation": {"source": "a calculated one from the Alexandria database", "space_group": "P6_3/mmc", "cell": {"a": 3.498, "c": 4.013}, "sites": [["Ir", "2c", "1/3", "2/3", 0.25], ["B", "2a", 0, 0, 0]]}}, "notes_on_the_results": {"notes": ["The crystal lies 36 meV per atom above another structure of this formula, one built by analogy with a form of CoB, in space group Cmcm. That structure has a formation energy of −0.260 eV per atom and 11.5 Å³ per atom, and is listed with 8 atoms in its primitive cell. On its own mesh of k-points, that structure's gap is zero in r²SCAN.", "The relaxed crystal is itself among the listed phases, one built by analogy with a form of RhB.", "No lower state came from starting with parallel spins.", "Its electrons could fill whole bands, but these overlap the next by at least 1.63 eV."]}, "run_times": {"relaxation_and_ground_state": ["The learned potential PET-MAD, first guess at the structure, which DFT may not use (4 atoms): 14 s on 4 vCPUs (AMD EPYC).", "Our DFT code, r²SCAN single point, 4 runs (4 atoms): from 5 s (900 k-points, light settings) to 7 s (900 k-points, spin-polarised, light settings) on 4 vCPUs (AMD EPYC), summing to 24 s.", "Our DFT code, r²SCAN relaxation (4 atoms, 1,210 k-points, 6 steps): 11 s on 4 vCPUs (AMD EPYC).", "Our DFT code, r²SCAN relaxation (4 atoms, 6,137 k-points, 6 steps): 9 s on 16 vCPUs (AMD EPYC).", "Our DFT code, r²SCAN single point with band energies (4 atoms, 1,210 k-points, bands at 384 k-points): 8 s on 4 vCPUs (AMD EPYC).", "Our DFT code, r²SCAN single point with density of states (4 atoms, 4,335 k-points): 13 s on 4 vCPUs (AMD EPYC).", "Our DFT code, r²SCAN+SOC single point with density of states (4 atoms, 4,335 k-points): 9 s on 16 vCPUs (AMD EPYC).", "Together these used 9.5 vCPU-minutes."]}}